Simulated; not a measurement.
{"formula": "Ce2AcUO8", "space_group": "Pmmm", "property": "relaxed structure and formation energy", "method": {"name": "r²SCAN+U (U = 1 eV on Ce and 1 eV on uranium)", "program": "dft", "known_error": "On oxides and halides of Ce and uranium in our tests, it missed measured formation enthalpies by 0.04 eV per atom on average."}, "notes": ["A learned potential took the relaxation's first steps, and DFT finished it. No distortion of lower symmetry was looked for, except any that an order of spins or orbitals brings, so the crystal may be unstable against one.", "The values with spin–orbit coupling rest on a further run, with no atom moved and the spins started along c. All the others leave it out.", "The hull is built from a list of measured and predicted phases of these elements, in the same method. Most of those were relaxed by a learned potential and then loosely by DFT, which in a few left the potential's cell as it was.", "The energies of the metals with a U, and of O₂, F₂ and Cl₂, each have a shift that is fitted to measured formation enthalpies.", "A label such as O1 counts that element's sites, in the structure's order.", "Our list of phases has no other structure of this formula, so none was compared.", "The moments on uranium are the spins alone, without the orbital moment, which opposes the spin and is usually as large or larger. The real moments on uranium, and their order, may be quite different, or they may vanish.", "Actinium and uranium have no stable isotopes, so this crystal is radioactive.", "Its gap is called direct or indirect in the zone of the magnetic cell, which is twice as large as the crystal's primitive cell and folds its bands.", "The formation energy isn't corrected for spin–orbit coupling.", "In our tests on UO₂, CeO₂ and CeF₃, the gap in r²SCAN+U was about 1 to 3 eV too narrow (against the measured gaps in Chen and Kaltsoyannis, J. Phys. Chem. C 126, 11426, 2022; Lukens et al., Chemical Science, 2023; and Itoh et al., Journal of Luminescence, 2009).", "With spin–orbit coupling a gap in r²SCAN+U is usually too narrow, so it needn't be nearer the real one than the gap without.", "r²SCAN+U can choose the wrong magnetic order, or give one to a crystal that really has none."], "caution": "Some of these results are doubtful; see the notes after them.", "structure": {"cell": {"a": 4.041, "b": 5.512, "c": 7.615}, "sites": [["Ce", "2q", 0, 0, 0.2553], ["Ac", "1f", 0.5, 0.5, 0], ["U", "1h", 0.5, 0.5, 0.5], ["O", "2m", 0, 0.2286, 0], ["O", "2n", 0, 0.2613, 0.5], ["O", "4v", 0.5, 0.2472, 0.2788]], "relaxed_in": "r²SCAN+U (U = 1 eV on Ce and 1 eV on uranium)", "before_relaxation": {"source": "a calculated one from the Alexandria database", "space_group": "Pmmm", "cell": {"a": 4.03, "b": 5.544, "c": 7.672}, "sites": [["Ce", "2q", 0, 0, 0.2542], ["Ac", "1f", 0.5, 0.5, 0], ["U", "1h", 0.5, 0.5, 0.5], ["O", "2m", 0, 0.2297, 0], ["O", "2n", 0, 0.2673, 0.5], ["O", "4v", 0.5, 0.2527, 0.2817]]}}, "values": {"formation_energy_eV_per_atom": -3.705, "energy_above_hull_meV_per_atom": 49, "band_gap_eV": 0.78, "gap_is_direct": false, "least_direct_gap_eV": 0.88, "density_g_per_cm3": 8.55, "volume_Å3_per_atom": 14.14, "magnetic_order": "antiferromagnetic", "kind_of_order_is_decided_in_this_method": true, "net_moment_μB_per_formula_unit": 0.0, "band_gap_with_spin_orbit_eV": 0.6, "dimensions_of_bonding": 3, "is_polar": false, "nearest_neighbours_Å": {"U–O": 2.19, "Ce–O": 2.32, "Ac–O": 2.51}, "neighbours": {"Ce": "8 O (2 at 2.32, 2 at 2.36 and 4 at 2.44 Å) [CeO₈ cube]", "Ac": "8 O (4 at 2.51 and 4 at 2.54 Å) [AcO₈ cube]", "U": "8 O (4 at 2.19 and 4 at 2.41 Å) [UO₈ cube]", "O1": "2 Ce at 2.32 Å and 2 Ac at 2.51 Å", "O2": "2 Ce at 2.36 Å and 2 U at 2.41 Å", "O3": "1 U at 2.19 Å, 2 Ce at 2.44 Å and 1 Ac at 2.54 Å"}, "shortest_distances_of_other_pairs_Å": {"Ce–Ce": 3.73, "Ac–U": 3.81, "Ce–U": 3.89, "Ce–Ac": 3.93}, "lowest_mixture_of_other_formulas": [{"formula": "CeO2", "space_group": "Fm-3m", "share_of_atoms": 0.5, "formation_energy_eV_per_atom": -3.768, "structure_is_from": "the Materials Project"}, {"formula": "AcUO4", "space_group": "P2_1/c", "share_of_atoms": 0.5, "formation_energy_eV_per_atom": -3.741, "structure_is_by_analogy": true}], "energy_above_that_mixture_meV_per_atom": 49}, "notes_on_the_results": {"notes": ["Through its 8 O, Ce shares edges with 4 Ce, 4 Ac and 4 U. Through its 8 O, Ac shares edges with 8 Ce, 2 Ac and 2 U. Through its 8 O, U shares edges with 8 Ce, 2 Ac and 2 U.", "The formation energy is relative to Ce's fitted energy, fcc Ac, uranium's fitted energy and O₂'s fitted energy.", "Occupations of the f shells' natural orbitals, out of 1 for each spin, with U = 1 eV on Ce and 1 eV on uranium: Ce, 0.15, 0.07, 0.06, 0.05, 0.04 × 2, 0.03 in both spins; U, majority 0.97, 0.26, 0.22, 0.10 × 2, 0.08 × 2 and minority 0.20, 0.16, 0.10, 0.09, 0.08, 0.07, 0.05. These 5f orbitals are found without spin–orbit coupling, which would mix them, so the real states are combinations of them.", "The electrons with a U may settle in several states, and this is the lowest that a search found in this cell."]}, "run_times": {"relaxation_and_ground_state": ["The learned potential PET-OMat, first guess at the structure, which DFT may not use (12 atoms): 9 s on 4 vCPUs (AMD EPYC).", "r²SCAN+U single point, 12 runs: from 23 s (12 atoms, 108 k-points, light settings) to 92 s (12 atoms, 240 k-points, spin-polarised) on 4 vCPUs, summing to 10 min.", "r²SCAN+U single point, 9 runs (spin-polarised): from 19 s (24 atoms, 60 k-points, light settings) to 79 s (24 atoms, 128 k-points) on 16 vCPUs, summing to 5.5 min.", "r²SCAN+U search for the lowest filling of the orbitals, 2 runs (spin-polarised, light settings): 37 s (12 atoms, 18 k-points) and 64 s (24 atoms, 9 k-points) on 4 vCPUs.", "r²SCAN+U relaxation (12 atoms, 108 k-points, spin-polarised, 8 steps): 56 s on 16 vCPUs (AMD EPYC).", "r²SCAN+U single point with band energies, 3 runs (24 atoms, spin-polarised): from 18 s (45 k-points, bands at 11 k-points) to 1.8 min (128 k-points, bands at 71 k-points) on 16 vCPUs, summing to 2.5 min.", "r²SCAN+U+SOC single point with band energies, 2 runs (24 atoms, 45 k-points): 2.6 min (bands at 11 k-points) and 9.6 min (with a search for the band edges over many further k-points) on 16 vCPUs (AMD EPYC).", "Together these used 6.5 vCPU-hours."]}}